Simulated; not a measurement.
{"formula": "MoRu2", "space_group": "C2/m", "property": "orbital make-up of the electronic states", "method": {"name": "r²SCAN, with Löwdin's projections of the states", "program": "our DFT code", "known_error": "In our tests on 61 crystals, our DFT code and VASP agreed within 0.05 eV on a centre and 1 point on a share nine times in ten, but another choice of orbitals often changes a share by 10 to 60% of itself, and typically moves a centre by 0.1 eV, or by 0.3 for an early metal's d and 0.7 for a metal's p."}, "notes": ["Our DFT code projects the states on free atoms' orbitals, made orthogonal by Löwdin's method, and our own script averages over energy, so counts and shares are approximate.", "A shell's centre is the mean energy of the middle 80% of its filled states, over all its element's atoms, and its marks are the means around their 10% and 90% points. Its count includes its share of the bonds, so a formally empty shell has one too.", "Energies are from the Fermi level, and states are counted down to −12 eV, or −17 for Mo 4d. A shell may have gaps between its marks, so its centre is a mean and needn't be a level. Weight in a distant band can pull a mark far out, and the centre too.", "Densities of states are of both spins, and are converged to about 5%, except beside narrow peaks and in dips. Those at the Fermi level are averaged over about 0.1 eV, so beside a steep edge they take in its tail.", "The rest of the states lies in shells that aren't named, such as most elements' outer s, or in no orbital, as between the atoms. Most metals' empty p shells aren't projected on, so their neighbours' counts and shares take in part of that weight."], "structure": {"cell": {"a": 9.966, "b": 2.728, "c": 6.459, "beta": 104.04}, "sites": [["Mo", "4i", 0.0326, 0, 0.2999], ["Ru", "4i", 0.3037, 0, 0.3636], ["Ru", "4i", 0.3572, 0, 0.975]], "relaxed_in": "r²SCAN", "starting_structure": "a calculated one from the Alexandria database"}, "values": {"filled_shells": {"Mo 4d": {"electrons_per_atom": 5.1, "centre_eV": -2.78, "lower_mark_eV": -5.2, "upper_mark_eV": -0.6}, "Ru 4d": {"electrons_per_atom": 7.2, "centre_eV": -3.0, "lower_mark_eV": -5.3, "upper_mark_eV": -0.9}}, "states_at_the_fermi_level_per_eV_per_atom": 0.75, "mean_states_per_eV_per_atom_in_ranges_from_the_fermi_level": {"−1.5 to 0 eV": 1.13, "−0.3 to 0 eV": 0.77, "0 to 0.3 eV": 0.85, "0 to 1.5 eV": 0.86}, "shares_at_the_fermi_level_percent": {"Ru 4d": 55, "Mo 4d": 36, "the rest": 10}, "states_at_the_fermi_level_per_eV_per_atom_of_its_element": {"Mo 4d": 0.8, "Ru 4d": 0.61}}, "ground_state": {"method": "r²SCAN", "program": "our DFT code", "energy_above_hull_meV_per_atom": 53, "magnetic_order": "none"}, "notes_on_the_results": {"notes": ["Within 1.5 eV of the Fermi level the density of states, per eV and atom and averaged over about 0.1 eV, is highest (1.47) at −0.95 eV. Within 1.5 eV of the Fermi level it is lowest (0.75) at the Fermi level."]}, "run_times": {"this_property": ["Our DFT code, r²SCAN single point with density of states (6 atoms, 1,014 k-points, 6,875-point k-mesh for the density of states): 33 s on 16 vCPUs (AMD EPYC)."]}}